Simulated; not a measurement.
{"formula": "ZrCoZn4", "space_group": "Pmma", "property": "magnetic moments under pressure", "method": {"name": "r²SCAN, from cells of slightly less and more volume with the shape and atoms relaxed, at 0 K", "program": "dft", "known_error": "In our tests of r²SCAN on three strongly magnetic metals, the net moment's fall with pressure was within 12% of the measured one in two of them, but three times too small in YFe₂, and in 29 crystals whose d ln m/d ln V was 1 or more, another meta-GGA found no magnetic order in half, and typically differed by a factor of two in the rest."}, "notes": ["The remaining notes are on the crystal's structure and ground state.", "r²SCAN puts the magnetic metals Cr, Fe and Co too low in energy beside many of their compounds, so one that has been made can seem unstable, most of all where that element is among its competing phases.", "r²SCAN can give a metal moments that are too large, or that the real one lacks, and can choose the wrong order."], "values": {"log_moment_slope_with_log_volume": 6.1, "hydrostatic_bulk_modulus_GPa": 116}, "structure": {"cell": {"a": 6.791, "b": 4.043, "c": 6.499}, "sites": [["Zr", "2e", 0.25, 0, 0.385], ["Co", "2e", 0.25, 0, 0.7569], ["Zn", "2a", 0, 0, 0], ["Zn", "2f", 0.25, 0.5, 0.0448], ["Zn", "4j", 0.0562, 0.5, 0.6865]], "relaxed_in": "r²SCAN", "starting_structure": "a calculated one from the Alexandria database"}, "ground_state": {"method": "r²SCAN", "program": "dft", "energy_above_hull_meV_per_atom": 58, "magnetic_order": "antiferromagnetic"}, "notes_on_the_results": {"notes": ["With 2% less and more volume (steps of 0.02 in ln V), and the shape and atoms relaxed, in the same magnetic order, the pressure changes by +2.42 and −2.21 GPa, which is a bulk modulus of 116 GPa. Each 1% of volume changes a by 0.45%, b by 0.25% and c by 0.30%.", "The integral of the spin density's size, which is 0.20 μB per atom, changes by −12.88% when squeezed and by +11.52% when stretched, so d ln m/d ln V is 6.10."]}, "run_times": {"this_property": ["r²SCAN relaxation in a fixed cell, 7 runs (24 atoms, 240 k-points, spin-polarised): from 54 s (2 steps) to 2.3 min (4 steps) on 16 vCPUs (Intel Xeon), summing to 12 min."]}}